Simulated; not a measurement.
{"formula": "Zr5Si2Te", "space_group": "I4/mcm", "property": "surface energy and work function", "of": {"face": "(1 0 1)", "termination": "half a plane of Zr, with Zr at 0.15 Å and Si at 0.80 Å beneath it as cut"}, "method": {"name": "r²SCAN on a slab", "program": "dft", "known_error": "In our r²SCAN tests, work functions were 0.2 eV too low on average and up to 0.7 (37 faces of 16 crystals), and five elements' mean surface energies within 21% of measurement; compounds' are untested."}, "notes": ["The surface stress is rough: in our test on one face of a metal, it went from 0.8 to 1.9 N/m with the mesh and the thickness.", "The cut leaves half of one plane on each side, and a face that ends in a whole plane can have very different values.", "The cut breaks 30.8 Zr–Zr (3.20 to 3.72 Å), 11.6 Zr–Si (2.76 to 2.77 Å), 9.6 Zr–Te (2.98 to 3.25 Å) and 1.9 Si–Si (2.56 Å) bonds per nm², for the two new faces together.", "The slab is bare and stoichiometric. A learned potential (PET-OMat) chose its cut and starting positions, from which r²SCAN relaxed it. A reconstruction may have been missed, and no other thickness was tried.", "The values leave out spin–orbit coupling."], "values": {"surface_energy_J_per_m2": 1.99, "work_function_eV": 3.22, "tensile_surface_stress_averaged_over_directions_N_per_m": 1.2, "outer_atoms_move_out_from_slab_middle_A": {"Zr": -0.12}}, "structure": {"cell": {"a": 7.035, "c": 12.981}, "sites": [["Zr", "4c", 0, 0, 0], ["Zr", "16l", 0.1649, 0.6649, 0.141], ["Si", "8h", 0.3712, 0.8712, 0], ["Te", "4a", 0, 0, 0.25]], "relaxed_in": "r²SCAN", "starting_structure": "a guess, made by putting other elements into another crystal's structure, and relaxing or resizing it with learned potentials", "slab": {"atoms": 64, "thickness_A": 12.4, "surface_cell": {"a": 8.18, "b": 12.88, "gamma": 99.5}}}, "ground_state": {"method": "r²SCAN", "program": "dft", "energy_above_hull_meV_per_atom": 0, "magnetic_order": "none"}, "notes_on_the_results": {"notes": ["Another cut of this face gives 1.94 J/m², as the mean of its two sides.", "Another cut of this face gives 1.95 J/m², as the mean of its two sides."]}, "run_times": {"this_property": ["The learned potential PET-OMat, first guess at the structure, which DFT may not use (16 atoms): 11 s on 4 vCPUs (Intel Xeon).", "The learned potential PET-OMat, screening and relaxations of candidate slabs, 3 runs (at most 112 atoms): from 50 s (1 face) to 2.9 min (13 faces) on 16 vCPUs, summing to 4.7 min.", "r²SCAN relaxation in a fixed cell, 7 runs (cell with vacuum): from 86 s (32 atoms, 36 k-points, 5 steps) to 8.7 min (96 atoms, 15 k-points, 6 steps) on 16 vCPUs (Intel Xeon), summing to 22 min.", "r²SCAN single point, 13 runs: from 35 s (16 atoms, 686 k-points) to 8.6 min (96 atoms, 28 k-points, cell with vacuum) on 16 vCPUs (Intel Xeon), summing to 31 min.", "Together these used 15 vCPU-hours.", "These runs were for 7 cuts of its faces together."]}}